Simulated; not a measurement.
{"formula": "TlLa2SbO7", "space_group": "Imma", "property": "spin–orbit splittings at the band edges", "method": {"name": "r²SCAN with spin–orbit coupling", "program": "dft", "known_error": "In our tests on 11 semiconductors with no atom heavier than tellurium, r²SCAN's split-off energies were typically 5% under the measured ones (in Carrier and Wei, arXiv:cond-mat/0403409), while its gaps are usually too narrow, and its spin splittings have had only one test against measurement (Sakano et al., arXiv:1205.3005)."}, "notes": ["The bands, and so the gap, were made self-consistent with spin–orbit coupling, with no atom moved.", "The crystal has an inversion, which with time reversal keeps every level twofold, so no band's spins are split.", "The remaining notes are on the crystal's structure and ground state.", "The gap in r²SCAN is typically 20 to 30% too narrow, by our tests."], "values": {"r²SCAN_gap_without_the_coupling_eV": 1.93, "r²SCAN_gap_with_the_coupling_eV": 1.92, "valence_top_at": "Γ", "conduction_bottom_at": "Γ", "valence_spin_splitting_meV": 0, "valence_spin_splitting_coefficient_α_eV_Å": 0, "conduction_spin_splitting_meV": 0, "conduction_spin_splitting_coefficient_α_eV_Å": 0}, "structure": {"cell": {"a": 7.552, "b": 7.792, "c": 10.916}, "sites": [["Tl", "4c", 0.25, 0.25, 0.25], ["La", "4a", 0, 0, 0], ["La", "4d", 0.25, 0.25, 0.75], ["Sb", "4b", 0, 0, 0.5], ["O", "4e", 0, 0.25, 0.1463], ["O", "4e", 0, 0.25, 0.5554], ["O", "4e", 0, 0.25, 0.8735], ["O", "16j", 0.1938, 0.0214, 0.3779]], "relaxed_in": "r²SCAN", "starting_structure": "a guess, made by putting other elements into another crystal's structure, and relaxing or resizing it with learned potentials"}, "ground_state": {"method": "r²SCAN", "program": "dft", "energy_above_hull_meV_per_atom": 0, "magnetic_order": "none"}, "notes_on_the_results": {"notes": ["Without the coupling, neither edge is a threefold level that lies clear of the other bands, so no split-off energy is given."]}, "run_times": {"this_property": ["r²SCAN+SOC single point with band energies (22 atoms, 3×3×3 k-mesh, with a search for the band edges over many further k-points): 26 s on 16 vCPUs (Intel Xeon)."]}}